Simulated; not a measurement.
{"formula": "SrCaTi2O6", "space_group": "Pmc2_1", "property": "phonon spectrum", "method": {"name": "harmonic phonons by finite displacements in r²SCAN", "program": "The DFT code for the forces and phonopy 4.13 for the interpolation, with our own scripts for the force constants and sums", "known_error": "In our tests of r²SCAN on insulators without moments, the highest optical frequency at Γ, without any longitudinal shift, was typically 1.3% from the measured one (91 crystals) and the entropy at 298 K 1.2% (62), with nine in ten within about 6 and 4%, but one soft polar mode was 30% too low."}, "notes": ["The force constants are from frozen waves at 8 distinct wavevectors, on a superlattice that is at least 10 Å across.", "The LO–TO splitting is from Born charges and ε∞ found by perturbation theory with r²SCAN.", "The sums over the modes are given whether or not the crystal survives to each temperature, and leave out anharmonicity and thermal expansion.", "An instability between the calculated wavevectors could be missed, as could a weak one to a uniform strain.", "The Debye temperature is that of a Debye spectrum with the same mean frequency, and can lie far from the usual one, which rests on the sound waves.", "The dispersion's lines are in the reciprocal axes of the conventional cell, and run from Γ up to the wave that doubles the primitive cell. A point with * is interpolated, which is least sure for the lowest branches, and can make a real mode imaginary. At ζ = 0 the longitudinal modes have their shift for that direction.", "Wavevectors q are in the reciprocal axes of the conventional cell.", "The remaining notes are on the crystal's structure and ground state.", "The gap in r²SCAN is typically 20 to 30% too narrow, by our tests."], "values": {"has_imaginary_modes": false, "highest_frequency_cm-1": 829, "optical_frequencies_at_gamma_cm-1": [64, 100, 103, 112, 117, 118, 120, 121, 140, 144, 153, 166, 174, 178, 180, 180, 190, 192, 202, 209, 210, 214, 233, 245, 263, 266, 268, 298, 301, 314, 328, 332, 342, 349, 358, 379, 397, 431, 433, 438, 451, 452, 457, 478, 487, 505, 511, 523, 530, 540, 544, 550, 557, 588, 750, 798, 828], "frequencies_at_zone_boundary_cm-1": {"q = (1/2, 0, 0)": [78, 83, 89, 97, 114, 122, 125, 132, 137, 138, 152, 161, 162, 168, 168, 177, 182, 190, 195, 196, 196, 219, 220, 229, 237, 239, 264, 277, 293, 295, 296, 300, 302, 307, 331, 339, 368, 383, 385, 400, 435, 439, 441, 441, 465, 470, 498, 504, 509, 522, 525, 528, 532, 533, 572, 574, 719, 802, 808, 826], "q = (1/2, 1/2, 0)": [85, 102, 105, 110, 114, 123, 127, 129, 136, 137, 151, 155, 170, 182, 190, 198, 202, 214, 218, 223, 226, 226, 232, 276, 279, 279, 294, 307, 314, 319, 320, 326, 330, 337, 338, 344, 368, 378, 383, 385, 387, 390, 406, 410, 470, 488, 492, 494, 503, 503, 529, 536, 546, 557, 558, 567, 780, 803, 807, 826], "q = (0, 0, 1/2)": [90, 90, 103, 103, 116, 116, 131, 131, 144, 144, 154, 154, 160, 160, 191, 191, 194, 194, 218, 218, 225, 225, 228, 228, 260, 260, 294, 294, 295, 295, 302, 302, 335, 335, 349, 349, 360, 360, 399, 399, 416, 416, 427, 427, 486, 486, 502, 502, 517, 517, 523, 523, 534, 534, 553, 553, 786, 786, 804, 804], "q = (0, 1/2, 0)": [90, 91, 92, 97, 116, 117, 122, 131, 135, 146, 152, 160, 164, 168, 179, 186, 189, 190, 202, 212, 224, 233, 242, 243, 253, 255, 259, 288, 289, 299, 311, 318, 322, 333, 361, 362, 368, 376, 397, 397, 403, 407, 422, 428, 483, 486, 487, 490, 513, 517, 521, 527, 532, 550, 564, 578, 775, 797, 804, 813], "q = (0, 1/2, 1/2)": [96, 96, 106, 106, 114, 114, 126, 126, 134, 134, 145, 145, 156, 156, 168, 168, 172, 172, 195, 195, 217, 217, 242, 242, 263, 263, 277, 277, 290, 290, 316, 316, 326, 326, 335, 335, 358, 358, 363, 363, 443, 443, 467, 467, 472, 472, 494, 494, 494, 494, 519, 519, 546, 546, 560, 560, 762, 762, 797, 797], "q = (1/2, 0, 1/2)": [102, 102, 105, 105, 116, 116, 132, 132, 143, 143, 146, 146, 171, 171, 197, 197, 206, 206, 222, 222, 247, 247, 265, 265, 291, 291, 293, 293, 308, 308, 319, 319, 320, 320, 335, 335, 386, 386, 388, 388, 392, 392, 406, 406, 483, 483, 486, 486, 514, 514, 534, 534, 542, 542, 550, 550, 791, 791, 815, 815], "q = (1/2, 1/2, 1/2)": [105, 105, 108, 108, 119, 119, 133, 133, 144, 144, 147, 147, 168, 168, 171, 171, 212, 212, 218, 218, 234, 234, 248, 248, 278, 278, 292, 292, 295, 295, 304, 304, 340, 340, 343, 343, 377, 377, 383, 383, 412, 412, 420, 420, 480, 480, 491, 491, 500, 500, 501, 501, 546, 546, 578, 578, 776, 776, 796, 796]}, "dispersion_cm-1": {"(ζ, 0, 0)": {"ζ = 0": [0, 0, 0, 100, 103, 110, 112, 117, 118, 121, 140, 144, 153, 162, 174, 178, 178, 180, 191, 192, 202, 209, 210, 214, 233, 245, 263, 266, 268, 298, 301, 314, 328, 332, 341, 349, 358, 373, 397, 431, 433, 438, 451, 452, 457, 472, 478, 487, 505, 511, 530, 540, 544, 550, 555, 588, 711, 798, 800, 828], "ζ = 1/4*": [50, 51, 83, 102, 112, 113, 117, 121, 126, 132, 139, 158, 162, 171, 176, 183, 183, 185, 191, 197, 203, 203, 212, 224, 234, 241, 246, 262, 280, 288, 299, 300, 318, 319, 349, 360, 368, 378, 395, 404, 432, 440, 446, 451, 456, 478, 482, 490, 512, 516, 531, 536, 536, 540, 562, 584, 715, 801, 802, 828], "ζ = 1/2": [78, 83, 89, 97, 114, 122, 125, 132, 137, 138, 152, 161, 162, 168, 168, 177, 182, 190, 195, 196, 196, 219, 220, 229, 237, 239, 264, 277, 293, 295, 296, 300, 302, 307, 331, 339, 368, 383, 385, 400, 435, 439, 441, 441, 465, 470, 498, 504, 509, 522, 525, 528, 532, 533, 572, 574, 719, 802, 808, 826]}, "(0, ζ, 0)": {"ζ = 0": [0, 0, 0, 64, 103, 112, 114, 117, 120, 121, 126, 140, 153, 156, 166, 174, 180, 180, 182, 191, 200, 209, 210, 214, 233, 245, 263, 266, 268, 297, 301, 314, 328, 332, 342, 349, 356, 379, 397, 421, 433, 438, 450, 452, 457, 476, 483, 491, 505, 511, 523, 530, 544, 550, 557, 588, 750, 771, 806, 828], "ζ = 1/4*": [58, 60, 99, 109, 110, 115, 117, 118, 131, 132, 134, 150, 156, 161, 172, 176, 177, 178, 190, 194, 195, 228, 230, 249, 257, 262, 271, 277, 278, 291, 299, 308, 310, 329, 347, 360, 370, 372, 382, 408, 421, 441, 442, 451, 460, 472, 485, 497, 501, 512, 520, 537, 543, 551, 552, 585, 766, 773, 805, 827], "ζ = 1/2": [90, 91, 92, 97, 116, 117, 122, 131, 135, 146, 152, 160, 164, 168, 179, 186, 189, 190, 202, 212, 224, 233, 242, 243, 253, 255, 259, 288, 289, 299, 311, 318, 322, 333, 361, 362, 368, 376, 397, 397, 403, 407, 422, 428, 483, 486, 487, 490, 513, 517, 521, 527, 532, 550, 564, 578, 775, 797, 804, 813]}, "(0, 0, ζ)": {"ζ = 0": [0, 0, 0, 64, 100, 104, 112, 118, 120, 121, 124, 140, 144, 153, 166, 174, 178, 180, 190, 192, 199, 202, 210, 214, 224, 245, 262, 266, 268, 298, 299, 313, 328, 332, 342, 349, 358, 379, 397, 431, 433, 438, 451, 452, 455, 475, 478, 487, 505, 511, 523, 530, 540, 550, 557, 588, 750, 772, 798, 828], "ζ = 1/4*": [56, 60, 99, 111, 112, 117, 122, 122, 125, 129, 135, 148, 154, 160, 171, 180, 182, 183, 195, 196, 198, 232, 233, 235, 250, 259, 263, 272, 283, 296, 309, 317, 317, 320, 336, 356, 368, 374, 385, 418, 420, 427, 448, 448, 459, 480, 485, 504, 508, 508, 529, 532, 540, 542, 546, 575, 766, 777, 795, 826], "ζ = 1/2": [90, 90, 103, 103, 116, 116, 131, 131, 144, 144, 154, 154, 160, 160, 191, 191, 194, 194, 218, 218, 225, 225, 228, 228, 260, 260, 294, 294, 295, 295, 302, 302, 335, 335, 349, 349, 360, 360, 399, 399, 416, 416, 427, 427, 486, 486, 502, 502, 517, 517, 523, 523, 534, 534, 553, 553, 786, 786, 804, 804]}}, "density_of_states": {"bin_width_cm-1": 50, "percent_of_modes": [0, 3, 14, 12, 11, 10, 9, 8, 6, 7, 10, 4, 0, 0, 0, 4, 3]}, "mean_frequency_cm-1": 335, "mean_frequency_by_element_cm-1": {"Sr": 141, "Ca": 180, "Ti": 309, "O": 402}, "debye_temperature_of_the_mean_frequency_K": 643, "widest_gap_cm-1": 123, "branch_groups": [{"branches": 56, "range_cm-1": [0, 588], "kinetic_energy_percent": {"O": 58, "Ti": 21, "Ca": 11, "Sr": 11}}, {"branches": 4, "range_cm-1": [711, 829], "kinetic_energy_percent": {"O": 92}}], "zero_point_energy_meV_per_atom": 62.4, "vibrational_free_energy_meV_per_atom": {"50 K": 62, "100 K": 61, "200 K": 52, "298 K": 35, "600 K": -54, "1000 K": -228}, "vibrational_entropy_J_per_K_mol_atoms": {"50 K": 1.0, "100 K": 4.6, "200 K": 12.9, "298 K": 20.1, "600 K": 35.3, "1000 K": 47.5}, "isochoric_heat_capacity_J_per_K_mol_atoms": {"50 K": 2.7, "100 K": 8.3, "200 K": 15.9, "298 K": 19.7, "600 K": 23.3, "1000 K": 24.3}, "isochoric_specific_heat_at_298_K_J_per_g_K": 0.616, "mean_on_site_force_constant_N_per_m": {"Sr": 128, "Ca": 92, "Ti": 337, "O": 184}, "rms_displacement_along_one_axis_at_298_K_Å": {"Sr": 0.08, "Ca": 0.092, "Ti": 0.066, "O": 0.083}, "rms_displacement_along_one_axis_at_0_K_Å": {"Sr": 0.04, "Ca": 0.052, "Ti": 0.039, "O": 0.058}, "rms_displacement_by_axis_at_298_K_Å": {"Sr": {"a": 0.079, "b": 0.078, "c": 0.082}, "Ca": {"a": 0.092, "b": 0.092, "c": 0.091}, "Ti": {"a": 0.072, "b": 0.064, "c": 0.062}, "O": {"a": 0.083, "b": 0.082, "c": 0.085}}}, "structure": {"cell": {"a": 7.712, "b": 5.474, "c": 5.499}, "sites": [["Sr", "2a", 0, 0.2512, 0], ["Ca", "2b", 0.5, 0.2449, 0.0496], ["Ti", "4c", 0.255, 0.2541, 0.5239], ["O", "2a", 0, 0.2049, 0.5101], ["O", "2b", 0.5, 0.3168, 0.4894], ["O", "4c", 0.2286, 0.4738, 0.2286], ["O", "4c", 0.287, 0.0289, 0.783]], "relaxed_in": "r²SCAN", "starting_structure": "a calculated one from the Alexandria database"}, "ground_state": {"method": "r²SCAN", "program": "dft", "energy_above_hull_meV_per_atom": 13, "magnetic_order": "none"}, "notes_on_the_results": {"notes": ["The optical frequencies at Γ are without the shift of the longitudinal modes, which takes none above the highest.", "The zone's boundary is listed only where a wave doubles the cell. The softest mode there has 69% of its kinetic energy on Sr, 18% on Ti and 12% on O, and moves the atoms mostly along c. Sr moves furthest."]}, "run_times": {"this_property": ["r²SCAN single point, 35 runs (20 atoms, 64 k-points): 25 to 34 s each on 4 vCPUs (AMD EPYC), summing to 19 min.", "r²SCAN single point, 111 runs (40 atoms, 32 k-points): 14 to 27 s each on 16 vCPUs, summing to 37 min.", "r²SCAN DFPT permittivity and Born charges with their ground state (20 atoms, 72 k-points, further k-points of its own for the field's response): 21 s on 16 vCPUs (AMD EPYC).", "phonopy, phonon spectrum and thermal properties from given force constants (20 atoms): 4 s on 4 vCPUs (AMD EPYC).", "phonopy, phonon density of states from given force constants (20 atoms): 2 s on 4 vCPUs (AMD EPYC).", "phonopy, phonon dispersion from given force constants (20 atoms): 1 s on 4 vCPUs (AMD EPYC).", "Together these used 11 vCPU-hours."]}}